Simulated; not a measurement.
{"formula": "Nb2Se3", "space_group": "P3m1", "property": "plasma frequency and Fermi velocity", "method": {"name": "r²SCAN+rVV10", "program": "The DFT code and BoltzTraP2 26.3.1", "known_error": "In our tests on 28 metals, its plasma frequencies missed the measured ones by 13% in the median and were mostly too high, most of all in the magnets Fe and FeSn, at 1.7 and 2.6 times the measured."}, "notes": ["BoltzTraP2 interpolated the bands from 619 irreducible k-points. The sums over the Fermi surface are at 300 K, without spin–orbit coupling. The plasma frequency is Drude's, unscreened. All electrons are taken to have one mean free path λ, which isn't calculated. Correlations that make electrons heavier are left out.", "These are the figures of the magnetic order that is given, and can change much with that order."], "caution": "The crystal's structure or ground state is in some doubt; see the notes after the results.", "structure": {"cell": {"a": 3.438, "c": 9.92}, "sites": [["Nb", "1a", 0, 0, 0], ["Nb", "1a", 0, 0, 0.3509], ["Se", "1b", "1/3", "2/3", 0.1703], ["Se", "1b", "1/3", "2/3", 0.8311], ["Se", "1c", "2/3", "1/3", 0.5179]], "relaxed_in": "r²SCAN+rVV10", "starting_structure": "a calculated one from the Alexandria database"}, "values": {"plasma_frequency_eV": 2.26, "rms_fermi_velocity_1e5_m_per_s": 2.92, "resistivity_times_mean_free_path_1e-16_ohm_m2": 35.2, "lowest_plasma_frequency_eV": 0.87, "highest_plasma_frequency_eV": 2.7, "resistivity_times_mean_free_path_along_best_axis_1e-16_ohm_m2": 25.3, "resistivity_times_mean_free_path_along_worst_axis_1e-16_ohm_m2": 161, "spin_polarisation_of_current_percent": 11}, "ground_state": {"method": "r²SCAN+rVV10", "program": "dft", "energy_above_hull_meV_per_atom": 94, "magnetic_order": "ferromagnetic", "kind_of_order_is_decided_in_this_method": false}, "notes_on_the_results": {"notes": ["The plasma frequency is 2.70 eV in the ab plane and 0.87 along c, with a root mean square of 2.26.", "The resistivity times λ is 25.3 × 10⁻¹⁶ Ω m² in the ab plane and 161 along c, with a harmonic mean of 35.2.", "The mean plasma frequency is 1.69 eV for the majority spin and 1.51 eV for the minority spin, which add in squares. In these sums the two spins have 0.33 and 0.14 states per eV and atom, with root-mean-square velocities of 2.59 and 3.60 × 10⁵ m/s. With one relaxation time, the current's spin polarisation is 11%, in favour of the majority spin.", "The remaining notes are on the crystal's structure and ground state.", "Another structure of this formula, a measured one (COD 2107255) in space group P2_1/m, lies 65 meV per atom below the crystal.", "The magnetic order is undecided, since the lowest states are too close to rank with confidence. DFT often gives a metal weak moments that the real one lacks, so this one's may not be real."]}, "run_times": {"this_property": ["r²SCAN+rVV10 single point with band energies, 5 runs (5 atoms, 980 k-points, spin-polarised): from 13 s (bands at 99 k-points) to 21 s (bands at 320 k-points) on 16 vCPUs (AMD EPYC), summing to 79 s.", "BoltzTraP2, band interpolation and Boltzmann transport, 3 runs (5 atoms): from 5 s (6 bands, 99 irreducible k-points) to 5 s (8 bands, 619 irreducible k-points) on 4 vCPUs (Intel Xeon), summing to 15 s.", "Together these used 22 vCPU-minutes."]}}